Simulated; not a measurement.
{"formula": "Ca4Pd2Pt", "space_group": "R-3m", "property": "relaxed structure and formation energy", "method": {"name": "r²SCAN", "program": "our DFT code", "known_error": "On alloys and other crystals with few anions or none in our tests, it missed measured formation enthalpies by 0.05 eV per atom and volumes by 1.5% on average. Its competing phases and elements may have used any of our builds. Put on one zero, their energies agreed within 0.13 meV per atom in nine of ten, but about one magnetic run in fifty ended in another state."}, "notes": ["A learned potential took the relaxation's first steps, and DFT finished it. No distortion of lower symmetry was looked for, except any that an order of spins or orbitals brings, so the crystal may be unstable against one.", "The values with spin–orbit coupling rest on a further run, with no atom moved. All the others leave it out. In our tests on six compounds, our DFT code and VASP differed by 0.01 eV per atom on average in the coupling's effect on the formation energy.", "The hull is built from a list of measured and predicted phases of these elements, in the same method. Most of those were relaxed by a learned potential and then loosely by DFT, which in a few left the potential's cell as it was.", "In our tests the cohesive energies of 22 transition metals missed by 0.4 eV per atom on average, and a compound carries its elements' errors in proportion.", "The states at the Fermi level are averaged over about 0.1 eV.", "A label such as Ca1 counts that element's sites, in the structure's order.", "The formation energy is relative to fcc Ca, fcc Pd (ferromagnetic in r²SCAN, unlike the real metal; the moments lower that metal by about 10 meV per Pd atom) and fcc Pt.", "Our list of phases has no other structure of this formula, so none was compared."], "values": {"formation_energy_eV_per_atom": -0.685, "energy_above_hull_meV_per_atom": 53, "cohesive_energy_eV_per_atom": 3.86, "band_gap_eV": 0.0, "states_at_fermi_level_per_eV_per_atom": 0.49, "unenhanced_sommerfeld_coefficient_mJ_per_K2_per_mol_of_atoms": 1.16, "density_g_per_cm3": 5.5, "volume_Å3_per_atom": 24.49, "magnetic_order": "none", "formation_energy_with_spin_orbit_eV_per_atom": -0.665, "band_gap_with_spin_orbit_eV": 0.0, "states_at_fermi_level_with_spin_orbit_per_eV_per_atom": 0.5, "dimensions_of_bonding": 3, "is_polar": false, "nearest_neighbours_Å": {"Ca–Pd": 2.98, "Ca–Pt": 3.0}, "neighbours": {"Ca1": "1 Pt at 3.00 Å, 4 Pd (3 at 3.02 and 1 at 3.11 Å) and 6 Ca (3 at 3.50 and 3 at 3.55 Å)", "Ca2": "4 Pd (1 at 2.98 and 3 at 3.03 Å), 3 Pt at 3.01 Å and 6 Ca (3 at 3.46 and 3 at 3.50 Å)", "Pd": "8 Ca at 2.98 to 3.11 Å and 3 Pt at 3.48 Å", "Pt": "8 Ca (2 at 3.00 and 6 at 3.01 Å) and 6 Pd at 3.48 Å"}, "lowest_mixture_of_other_formulas": [{"formula": "Ca3Pd2", "space_group": "R-3", "share_of_atoms": 0.357, "formation_energy_eV_per_atom": -0.621, "structure_is_from": "the Materials Project"}, {"formula": "Ca3Pt2", "space_group": "R-3", "share_of_atoms": 0.357, "formation_energy_eV_per_atom": -0.911, "structure_is_from": "the Materials Project"}, {"formula": "CaPd", "space_group": "Cmcm", "share_of_atoms": 0.286, "formation_energy_eV_per_atom": -0.67, "structure_is_by_analogy": true}], "energy_above_that_mixture_meV_per_atom": 53}, "structure": {"cell": {"a": 4.937, "c": 24.362}, "sites": [["Ca", "6c", 0, 0, 0.1233], ["Ca", "6c", 0, 0, 0.3734], ["Pd", "6c", 0, 0, 0.2511], ["Pt", "3a", 0, 0, 0]], "relaxed_in": "r²SCAN", "before_relaxation": {"source": "a calculated one from the Alexandria database", "space_group": "R-3m", "cell": {"a": 4.978, "c": 24.423}, "sites": [["Ca", "6c", 0, 0, 0.1234], ["Ca", "6c", 0, 0, 0.3735], ["Pd", "6c", 0, 0, 0.2504], ["Pt", "3a", 0, 0, 0]]}}, "notes_on_the_results": {"notes": ["No lower state came from starting with parallel spins."]}, "run_times": {"relaxation_and_ground_state": ["The learned potential PET-MAD, first guess at the structure, which DFT may not use (7 atoms): 10 s on 4 vCPUs (Intel Xeon).", "Our DFT code, r²SCAN single point, 5 runs (7 atoms): from 6 s (196 k-points, light settings) to 11 s (196 k-points, spin-polarised, light settings) on 4 vCPUs, summing to 50 s.", "Our DFT code, r²SCAN relaxation (7 atoms, 256 k-points, 4 steps): 12 s on 4 vCPUs (Intel Xeon).", "Our DFT code, r²SCAN single point with band energies (7 atoms, 256 k-points, bands at 150 k-points): 14 s on 4 vCPUs (AMD EPYC).", "Our DFT code, r²SCAN single point with density of states (7 atoms, 108 k-points, 864-point k-mesh for the density of states): 16 s on 4 vCPUs (AMD EPYC).", "Our DFT code, r²SCAN+SOC single point with density of states (7 atoms, 108 k-points, 864-point k-mesh for the density of states): 17 s on 16 vCPUs (AMD EPYC).", "Together these used 11 vCPU-minutes."]}}